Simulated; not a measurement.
{"formula": "SrLaB12", "space_group": "Fm-3m", "property": "plasma frequency and Fermi velocity", "method": {"name": "r²SCAN", "program": "The DFT code and BoltzTraP2 26.3.1", "known_error": "In our tests on 28 metals, its plasma frequencies missed the measured ones by 13% in the median and were mostly too high, most of all in the magnets Fe and FeSn, at 1.7 and 2.6 times the measured."}, "notes": ["BoltzTraP2 interpolated the bands from 145 irreducible k-points. The sums over the Fermi surface are at 300 K, without spin–orbit coupling. The plasma frequency is Drude's, unscreened. All electrons are taken to have one mean free path λ, which isn't calculated. Correlations that make electrons heavier are left out."], "values": {"plasma_frequency_eV": 4.0, "rms_fermi_velocity_1e5_m_per_s": 9.03, "resistivity_times_mean_free_path_1e-16_ohm_m2": 28.1}, "structure": {"cell": {"a": 8.333}, "sites": [["Sr", "4a", 0, 0, 0], ["La", "4b", 0.5, 0.5, 0.5], ["B", "48g", 0.1007, 0.25, 0.25]], "relaxed_in": "r²SCAN", "starting_structure": "a calculated one from the Alexandria database"}, "ground_state": {"method": "r²SCAN", "program": "dft", "energy_above_hull_meV_per_atom": 0, "magnetic_order": "none"}, "notes_on_the_results": {"notes": ["On their own k-mesh, these sums have 0.077 states per eV and atom at the Fermi level."]}, "run_times": {"this_property": ["r²SCAN single point with band energies, 2 runs (14 atoms, 7×7×7 k-mesh): 10 s (bands at 29 k-points) and 10 s (bands at 56 k-points) on 4 vCPUs (AMD EPYC).", "r²SCAN single point with band energies, 3 runs (14 atoms, 7×7×7 k-mesh): from 6 s (bands at 145 k-points) to 8 s (bands at 320 k-points) on 16 vCPUs (AMD EPYC), summing to 22 s.", "BoltzTraP2, band interpolation and Boltzmann transport, 3 runs (14 atoms, 2 bands): from 6 s (29 irreducible k-points) to 6 s (145 irreducible k-points) on 4 vCPUs (AMD EPYC), summing to 18 s.", "Together these used 8.4 vCPU-minutes."]}}